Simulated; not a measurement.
{"material": "amorphous Al₇₃Mg₂₇ oxide", "family": "amorphous high-κ oxides", "design": {"base": "Al", "second": "Mg", "second_percent": 27, "third": null, "third_percent": 0, "fourth": null, "fourth_percent": 0, "nitrogen": 0}, "nominal_atomic_percent": {"Al": 30.87, "Mg": 11.42, "O": 57.72}, "method": "The learned potential PET-MAD-S 1.6 cooled 6 melts of about 97 atoms (starting temperature 3000 to 3600 K) at 65 to 80 K/ps, with its pressure corrected to DFT's, to 45% of their starting temperature, and then to 300 K in a few ps. r²SCAN+rVV10 then relaxed each glass's atoms and volume at 0 K. Springs kept the hot anions from pairing. So fast a quench leaves more disorder than a real glass has, and the composition may really crystallise or unmix. VASP then calculated the cells in r²SCAN+rVV10 at one k-point, without spin. A cell counts as relaxed if no force is over 0.15 eV/Å. A learned potential proposes how the ions follow a strain or a field, and directions in which it slides are pinned. That can leave one cell's modulus a fifth too high. The moduli are Voigt's averages, an upper bound. Neighbours are counted within 1.32 times the cation's usual distance to its three nearest anions, and their means are over the cations. The mean bond length averages each kind of bond's median. The formation energy is from the elements' crystals and molecules, whose runs had their own cutoff and k-meshes, with no correction. The electrons' responses are plain r²SCAN's. The spectrum is of independent electrons on a finer mesh, with the empty bands raised by HSE06's shift. Tauc's line is fitted where α is 30,000 to 200,000 per cm, and no gap is given where it ends well below the cells' lowest transitions. The index is at 633 nm, from ε∞ in a finite field, with that spectrum's dispersion.", "check_against_measurements": {"summary": "Against measurements on dense films and bulk glasses of oxides and oxynitrides, this method's mean error, and its root-mean-square error in a change, were: density 1% low and 5% (45 cases); Young's modulus 18% low and 21% (29 cases); index 1% high and 3% (34 cases); dielectric constant κ 3% low and 37% (76 cases); Tauc gap 13% low and 23% (31 cases, and 1 with no value). Over amorphous materials of all sorts, they were 1% high and 2% for 50 bond lengths, and 1% high and 13% for 53 coordination numbers. No formation energy or thermal conductivity was compared.", "properties": {"density": {"bar": "met", "least_change_taken_as_resolved": "12%"}, "Young's modulus": {"bar": "missed, with an error in a change of 21% (23% among films), against a bar of 11% and 64% for predicting no change", "least_change_taken_as_resolved": "26%"}, "refractive index": {"bar": "missed, with an error in a change of 4.1% among films, against a bar of 3.5% and 19% for predicting no change", "least_change_taken_as_resolved": "7%"}, "dielectric constant κ": {"bar": "missed, with an error in a change of 37% (45% among films), against a bar of 15% and 90% for predicting no change", "least_change_taken_as_resolved": "57%"}, "Tauc gap": {"bar": "missed, with an error in a change of 23%, against a bar of 9% and 39% for predicting no change", "least_change_taken_as_resolved": "26%"}, "mean bond length": {"bar": "missed, with an error in a change of 2.7% among films, against a bar of 2% and 22% for predicting no change", "least_change_taken_as_resolved": "4%"}, "mean coordination number": {"bar": "missed, with an error in a change of 13% (15% among films), against a bar of 10% and 69% for predicting no change", "least_change_taken_as_resolved": "17%"}}}, "density_g_per_cm3": {"mean": 3.004, "standard_error": 0.064, "cells": 6}, "youngs_modulus_gpa": {"mean": 139.304, "standard_error": 5.355, "cells": 6}, "refractive_index": {"mean": 1.652, "standard_error": 0.008, "cells": 4}, "static_dielectric_constant": {"mean": 8.04, "standard_error": 0.386, "cells": 4}, "tauc_gap_ev": {"mean": 5.139, "standard_error": 0.065, "cells": 4}, "mean_coordination": {"mean": 4.486, "standard_error": 0.094, "cells": 6}, "mean_bond_length_angstrom": {"mean": 1.857, "standard_error": 0.008, "cells": 6}, "formation_energy_ev_per_atom": {"mean": -3.157, "standard_error": 0.006, "cells": 6}, "reuss_lower_bound_on_youngs_modulus_gpa": 125.404, "neighbours": {"Al": {"O": {"number": 4.356, "median_distance_angstrom": 1.787}}, "Mg": {"O": {"number": 4.836, "median_distance_angstrom": 2.026}}, "O": {"Al": {"number": 2.326, "median_distance_angstrom": 1.787}, "Mg": {"number": 0.961, "median_distance_angstrom": 2.026}}}, "spectrum": {"note": "Near and below the gap it includes the defect states that so fast a quench leaves.", "photon_energy_ev": [4.1, 4.6, 5.1, 5.6, 6.1, 6.6, 7.1, 7.6, 8.1], "epsilon_2": [0.0, 0.004, 0.022, 0.061, 0.162, 0.361, 0.563, 0.756, 0.938]}, "notes_on_the_results": {"remarks": ["HSE06's highest filled and lowest empty levels at Γ, which may be a defect's, lie 4.64, 5.05, 4.92, 5.20 eV apart in the cells. It puts the six levels on each side of the gap 1.12 eV further apart, on average, than r²SCAN does.", "Tauc's line is fitted to the cells' mean r²SCAN spectrum of independent electrons, raised by that much, where α is 30,000 to 200,000 cm⁻¹. α first reaches 10,000 cm⁻¹ at 5.65 eV and 100,000 cm⁻¹ at 7.05 eV.", "The cells' own indices are 1.646, 1.633, 1.661, 1.667, and those cells' mean density is 2.975 g/cm³."]}, "run_times": ["melt and quench on the learned potential PET-MAD-S 1.6 (with VASP's single points, to correct its pressure), 6 runs (97 to 99 atoms): 4,698 to 5,526 s each on 4 vCPUs (AMD EPYC).", "r²SCAN+rVV10 relaxation in VASP, 6 runs (97 to 99 atoms): 175 to 290 s each on 16 vCPUs (AMD EPYC).", "r²SCAN response to a field in VASP, 4 runs (97 atoms): 629 to 926 s each on 16 vCPUs (AMD EPYC).", "r²SCAN+rVV10 force constants in VASP, 4 runs (97 atoms): 505 to 742 s each on 16 vCPUs (AMD EPYC).", "r²SCAN+rVV10 elastic constants in VASP, 6 runs (97 to 99 atoms): 502 to 2,207 s each on 16 vCPUs (AMD EPYC).", "HSE06 levels in VASP, 4 runs (97 atoms): 122 to 129 s each on 16 vCPUs (AMD EPYC).", "r²SCAN optical spectrum in VASP, 4 runs (97 atoms): 260 to 531 s each on 16 vCPUs (AMD EPYC, Intel Xeon)."]}